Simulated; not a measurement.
{"formula": "Al2O3", "space_group": "R-3c", "property": "dielectric response", "method": {"name": "r²SCAN perturbation theory, at 0 K", "program": "dft", "known_error": "In our tests against measurements, in r²SCAN, electronic permittivities of main-group and closed-shell compounds were typically 4% too high (65 crystals), and static ones under 20 were 4% off (85, mostly measured at room temperature)."}, "notes": ["The indices and the reflectance, at normal incidence, hold well below the gap and above the vibrations, and the polarisability is by Clausius and Mossotti's relation. A single permittivity is a mean over directions, and the single index and the reflectance follow from the mean electronic permittivity. The principal indices are listed lowest first, and the birefringence is their spread.", "Tensors have x along a and y in the plane of a and b, and a Born tensor is that of the atom at its site's listed position, with a row for each direction of the field.", "The listed frequencies are harmonic, at Γ and transverse, with each degenerate set given once. Stability away from Γ wasn't calculated.", "The remaining notes are on the crystal's structure and ground state.", "The gap in r²SCAN is typically 20 to 30% too narrow, by our tests."], "structure": {"cell": {"a": 4.759, "c": 12.995}, "sites": [["Al", "12c", 0, 0, 0.1481], ["O", "18e", 0.3064, 0, 0.25]], "relaxed_in": "r²SCAN", "starting_structure": "a measured one from the Crystallography Open Database"}, "values": {"static_permittivity": 9.94, "electronic_permittivity": 3.06, "ionic_permittivity": 6.88, "refractive_index": 1.75, "principal_refractive_indices": [1.743, 1.751, 1.751], "birefringence": 0.009, "reflectance_below_the_gap": 0.074, "electronic_polarisability_Å3_per_formula_unit": 4.13, "static_permittivity_tensor": [[9.28, 0, 0], [0, 9.28, 0], [0, 0, 11.3]], "electronic_permittivity_tensor": [[3.07, 0, 0], [0, 3.07, 0], [0, 0, 3.04]], "born_charges_e": [{"site": "Al", "mean": 2.97, "tensor": [[2.98, 0.03, 0], [-0.03, 2.98, 0], [0, 0, 2.95]]}, {"site": "O", "mean": -1.98, "tensor": [[-2.08, 0, 0], [0, -1.89, 0.26], [0, 0.35, -1.97]]}], "infrared_active_frequencies_cm-1": [384, 399, 440, 570, 582, 635], "permittivity_that_each_adds": [0.16, 2.18, 1.82, 2.04, 0.57, 0.11], "other_optical_frequencies_cm-1": [306, 380, 418, 432, 448, 538, 578, 604, 645, 700, 751, 758], "highest_polar_longitudinal_frequency_cm-1": 906}, "measured": ["The measured highest Raman-active phonon that isn't an LO mode is 751 cm⁻¹, by Raman spectroscopy, on a polycrystal (Kargar et al., arXiv:1803.08954, 2018).", "The measured static permittivity is 11.59, along c, at 300 K, by the method of substitution, on a single crystal (Fontanella et al., Journal of Applied Physics, 1974).", "The measured static permittivity is 9.39, in the basal plane, at 300 K, by the method of substitution, on a single crystal (Fontanella et al., Journal of Applied Physics, 1974).", "The measured electronic permittivity is 3.04, along c, at room temperature, by spectroscopic ellipsometry, on a single crystal (Hilfiker et al., arXiv:2101.06595, 2021).", "The measured electronic permittivity is 3.07, in the basal plane, at room temperature, by spectroscopic ellipsometry, on a single crystal (Hilfiker et al., arXiv:2101.06595, 2021).", "The measured refractive index is 1.753, for light polarised along c, in the long-wavelength limit, without the lattice's share, from the high-frequency dielectric constant (assessed by Stokey et al., Applied Physics Letters, 2022).", "The measured refractive index is 1.754, for light polarised in the basal plane, in the long-wavelength limit, without the lattice's share, from the high-frequency dielectric constant (assessed by Stokey et al., Applied Physics Letters, 2022).", "A measured frequency includes anharmonicity, which a harmonic one leaves out, and a mode that the measurement doesn't see can lie higher.", "A static permittivity can change greatly with temperature where a phonon is soft.", "An index that is measured with visible or near-infrared light lies above its long-wavelength limit, and the more so the nearer the light is to the gap.", "Measured: electronic permittivity 3.1 (single crystal, 300 K).", "Measured: highest zone-centre phonon 751 cm⁻¹ (corundum, ceramic, Raman backscattering).", "Measured: refractive index 1.762 (sapphire, mean index).", "Measured: refractive index 1.76 (corundum, average value).", "Measured: refractive index 1.77 (corundum, 298 K).", "Measured: size of the birefringence 0.008 (corundum, single crystal, visible).", "Measured: size of the birefringence 0.008 (corundum, ruby and sapphire varieties).", "Measured: static permittivity 9.4 (96% alumina ceramic).", "Measured: static permittivity 10 (α, ceramic)."], "ground_state": {"method": "r²SCAN", "program": "dft", "energy_above_hull_meV_per_atom": 0, "magnetic_order": "none"}, "notes_on_the_results": {"notes": ["Of the 6.88 that the ions add to the mean permittivity, 2.18 comes from the vibration at 399 cm⁻¹ (kinetic energy 64% O and 36% Al), 2.04 from that at 570 cm⁻¹ (73% O and 27% Al) and 1.82 from that at 440 cm⁻¹ (59% O and 41% Al). The lowest vibration that adds 0.1 or more is at 384 cm⁻¹ (73% Al and 27% O), and adds 0.16. The polar vibrations' mean frequency, weighted by what each adds and taken over inverse squares, is 461 cm⁻¹.", "The lowest optical vibration's kinetic energy is 98% Al, and the highest one's 98% O.", "The structure's symmetry forbids piezoelectricity."]}, "run_times": {"this_property": ["r²SCAN DFPT Γ-point phonons, permittivity and Born charges with their ground state (10 atoms, 100 k-points, 144-point k-mesh for the field's response in a reduced basis): 91 s on 16 vCPUs (Intel Xeon)."]}}